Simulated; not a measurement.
{"formula": "LaS", "space_group": "Fm-3m", "property": "the elastic constants, and the bulk, shear and Young's moduli", "method": {"name": "small strains, starting from the crystal as relaxed in revTPSS", "program": "VASP 6.6.1", "run_in": "revTPSS", "as_run": ["VASP strained the relaxed crystal, in revTPSS."], "in_general": "The cell is strained slightly along each independent direction, its atoms are relaxed, and the elastic constants are read from the stresses, in the ground state's own method and magnetic order. The moduli are Hill's means for a dense polycrystal at 0 K. They say how a perfect crystal gives at first, and nothing of when it yields or breaks. Our DFT code, VASP or ABINIT gives the forces and stresses, and our own scripts fit the constants to them. Outside our DFT code they also relax the atoms, and they correct VASP's stress for its cutoff."}, "notes": ["VASP strained the relaxed crystal, in revTPSS."], "caution": "Some of these results are doubtful; see the notes after them.", "structure": {"cell": {"a": 5.863}, "sites": [["La", "4a", 0, 0, 0], ["S", "4b", 0.5, 0.5, 0.5]], "relaxed_in": "revTPSS", "starting_structure": "a measured one from the Crystallography Open Database"}, "values": {"bulk_modulus_in_GPa": 85, "shear_modulus_in_GPa": 41, "Young's_modulus_in_GPa": 106}, "notes_on_the_results": {"notes": ["Elastic constants in GPa (atoms relaxed under strains of about 2%): C₁₁ = 212, C₁₂ = 21.8, C₄₄ = 21.3.", "A polycrystal, by Hill's mean: bulk modulus 85.2 GPa, shear modulus 40.8 GPa, Young's modulus 106 GPa, Poisson's ratio 0.29. The crystal is so anisotropic that the mean is only a rough guide, since Reuss's and Voigt's bounds put the shear modulus between 30.9 and 50.8 GPa."]}, "run_times": {"this_calculation": ["The learned potential PET-OMat, finite-difference Hessian to precondition DFT's relaxation, 2 runs (2 atoms): 1 s each on 4 vCPUs (Intel Xeon).", "VASP, revTPSS relaxation in a fixed cell for the elastic constants, 2 runs (2 atoms, 20×20×20 k-mesh, 1 step): 3.1 to 3.2 min each on 16 vCPUs.", "Together these used 1.7 vCPU-hours."]}}